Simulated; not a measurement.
{"formula": "Ba2B4Se13", "space_group": "P2_1/c", "property": "point defect", "of": {"defect": "Ba vacancy", "site": ["Ba", "4e", 0.1028, 0.1008, 0.2197]}, "method": {"name": "r²SCAN supercell at one k-point, searched from several starting structures in PBEsol, corrected for its size, and set against HSE06's band edges", "program": "VASP 6.6.1, with our DFT code for the band edges and the permittivity, and pydefect 0.10.1 for the correction"}, "notes": ["Two or more of the vacancy's holes can bond the anions around it in many ways, and the search began from few of those. In our tests on cations' vacancies a wider one lowered some states by over 1 eV, and changed the stable charges of 25 of 38, mostly by adding a positive one low in the gap. So at the charges that hold that many holes the energy may be too high, and a stable charge or a level may be missing or wrong. Whether a charge more positive than −1 is stable isn't known, since that turns on an energy that this method can't give.", "Each charge's spin was chosen at a k-point that splits degenerate levels, and in PBEsol unless another came close there, so a higher one may be the true one.", "The remaining notes are on the crystal's structure and ground state.", "The gap in r²SCAN is typically 20 to 30% too narrow, by our tests."], "caution": "Some of these results are doubtful; see the notes after them.", "structure": {"cell": {"a": 12.89, "b": 11.791, "c": 13.103, "beta": 103.54}, "sites": [["Ba", "4e", 0.1028, 0.1008, 0.2197], ["Ba", "4e", 0.3624, 0.5909, 0.1081], ["B", "4e", 0.0299, 0.726, 0.0876], ["B", "4e", 0.2167, 0.2204, 0.52], ["B", "4e", 0.2368, 0.7314, 0.2948], ["B", "4e", 0.4842, 0.7269, 0.3993], ["Se", "4e", 0.0395, 0.1501, 0.8381], ["Se", "4e", 0.0864, 0.1153, 0.4878], ["Se", "4e", 0.1026, 0.6823, 0.4905], ["Se", "4e", 0.1323, 0.6254, 0.1951], ["Se", "4e", 0.1655, 0.6734, 0.8915], ["Se", "4e", 0.1849, 0.1131, 0.9844], ["Se", "4e", 0.2821, 0.2061, 0.6777], ["Se", "4e", 0.2976, 0.6422, 0.7144], ["Se", "4e", 0.3107, 0.1433, 0.433], ["Se", "4e", 0.3543, 0.621, 0.3706], ["Se", "4e", 0.419, 0.1545, 0.1857], ["Se", "4e", 0.4415, 0.6087, 0.8637], ["Se", "4e", 0.4552, 0.2255, 0.9426]], "relaxed_in": "r²SCAN", "starting_structure": "a measured one from the Crystallography Open Database"}, "values": {"host_band_gap_eV": 2.25, "stable_charges": null, "transition_levels": [{"charges": "-1/-2", "above_valence_band_eV": null, "below_conduction_band_eV": null}], "formation_energy_with_fermi_level_at_valence_band_top_eV": {"-1": null, "-2": 2.52}, "formation_energy_with_fermi_level_in_mid_gap_eV": 0.27, "growth_for_these_energies": {"favours_the_defect": "most", "chemical_potentials_from_elements_at_0_K_eV": {"Ba": -5.19}, "in_equilibrium_with": ["elemental Se", "solid BSe₂ from the Materials Project"]}, "opposite_growth": {"chemical_potentials_from_elements_at_0_K_eV": {"Ba": -4.82}, "in_equilibrium_with": ["solid Ba₇B₄Se₁₃ from the Materials Project"], "adds_to_formation_energy_eV": 0.37}}, "ground_state": {"method": "r²SCAN", "program": "our DFT code", "energy_above_hull_meV_per_atom": 0, "magnetic_order": "none"}, "notes_on_the_results": {"notes": ["Charges from +2 to −2 were calculated, in a supercell of 76 atoms whose images lie 11.8 Å apart. There, at one mean-value k-point, away from Γ, VASP relaxed 15 defect structures with PBEsol, and then, with r²SCAN, the best at each charge that the defect held. A relaxation stops, often at its first step in the second functional, once it is predicted to gain under 4 meV more in the first or 8 meV in the second, and that gain is counted. One that runs out of steps may have up to 50 meV left. The size correction (after Kumagai and Oba) uses a static permittivity of 8.4 to 11.1 by axis. Of two sites it is on the one that is lowest at a charge of 0, by 0.12 eV in PBEsol. Its other charges were started only there, and on another site its levels may differ.", "Aligned by the mean electrostatic potential, HSE06's valence-band top lies 0.35 eV below r²SCAN's, and its conduction-band bottom 0.29 eV above r²SCAN's, whose gap is 1.61 eV with the supercell's settings. Unless it is said below, a deep level stays put while those edges move, so its depth changes by that edge's shift.", "The level (−1/−2) isn't settled: at a charge of −1, its hole might trap itself in so polar a crystal, and no distortion that would trap it was calculated. At a charge of 0 the hole has a wide orbital made of the band's own states, so that hole's energy is counted from the valence-band top, and moves with it from r²SCAN to HSE06.", "At a charge of 0, its 10 nearest Se (at first 3.38 to 3.91 Å away) move by up to 0.1 Å outwards and 0.1 Å inwards, and its 3 nearest B (at first 3.67 to 4.11 Å away) move about 0.05 Å inwards. At a charge of −2, its 10 nearest Se (at first 3.38 to 3.91 Å away) move by up to 0.2 Å outwards and 0.1 Å inwards, and its 3 nearest B (at first 3.67 to 4.11 Å away) move by under 0.05 Å on average.", "The spin isn't settled, since with two unpaired electrons the charge of 0 lies only about 0.04 eV higher than with none.", "These further numbers aren't settled. A state at a charge of −1 isn't counted, since a carrier might trap itself more deeply. If it is counted, then by r²SCAN's own states, at +2, 0, −1 and −2, (0/−1) lies 0.15 eV above the valence-band top, and (−1/−2) lies 0.49 eV above the valence-band top. A carrier in a wide orbital is counted from its band edge there, and moves with it from r²SCAN to HSE06. The energy of so spread a hole depends on the cell. At its one k-point, the perfect crystal's highest filled level lies 0.05 eV below the valence-band top.", "These numbers aren't settled, and are only for information. The charges that came out stable are 0 and −2. With the Fermi level at the valence-band top, the formation energy came out at 2.42 eV at a charge of +2, 1.87 eV at 0 and 2.27 eV or less at −1. A bound isn't a run's energy, but that of the next charge with a weakly bound carrier added. Counted from the valence-band top, the runs put the level (0/−2) at 0.32 eV.", "With the Fermi level less than 0.99 eV below the conduction-band bottom its energy is below zero, so it would form until it had pushed the Fermi level back."], "on_the_method": {"known_error": "This sort of defect wasn't checked systematically, but donors' levels deeper than 0.1 eV were 0.4 eV from measured ones on average, and anion vacancies' 0.6 eV; formation energies were 0.5 eV off for Schottky and Frenkel pairs, nearly all in halides, and a like calculation of neutral oxygen vacancies was 0.8 eV off."}}, "run_times": {"this_property": ["Our DFT code, r²SCAN single point (76 atoms, 6 k-points): 21 s on 16 vCPUs (AMD EPYC).", "Our DFT code, HSE06 single point with band energies (76 atoms, 2 k-points, bands at 1 k-point): 45 min on 32 vCPUs (AMD EPYC).", "Our DFT code, r²SCAN single point with band energies (76 atoms, 12 k-points, bands at 4 k-points): 39 s on 16 vCPUs (AMD EPYC).", "Our DFT code, r²SCAN DFPT Γ-point phonons, permittivity and Born charges with their ground state (76 atoms, 8 k-points, further k-points of its own for the field's response): 32 min on 16 vCPUs (AMD EPYC).", "pydefect, finite-size charge corrections, 14 runs: 2 to 3 s each on 4 vCPUs (Intel Xeon), summing to 30 s.", "Its runs, timed or not, include those on the perfect crystal, and any on an element, but not those behind its hull of competing phases."]}}